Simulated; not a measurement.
{"material": "amorphous Si₅₇Al₄₃ oxynitride with 10% N", "family": "silicate glasses and oxynitrides", "design": {"base": "Al", "second": "Si", "second_percent": 57, "third": null, "third_percent": 0, "fourth": null, "fourth_percent": 0, "nitrogen": 10}, "nominal_atomic_percent": {"Al": 15.93, "N": 6.3, "O": 56.67, "Si": 21.11}, "method": "One cell of this glass, which learned potentials quenched from the melt and DFT then relaxed. One cell's values scatter about the glass's. Springs kept the hot anions from pairing. So fast a quench leaves more disorder than a real glass has, and the composition may really crystallise or unmix. VASP then calculated the cells in r²SCAN+rVV10 at one k-point, without spin. A cell counts as relaxed if no force is over 0.15 eV/Å. A learned potential proposes how the ions follow a strain or a field, and directions in which it slides are pinned. That can leave one cell's modulus a fifth too high. The moduli are Voigt's averages, an upper bound. Neighbours are counted within 1.32 times the cation's usual distance to its three nearest anions, and their means are over the cations. The mean bond length averages each kind of bond's median. The formation energy is from the elements' crystals and molecules, whose runs had their own cutoff and k-meshes, with no correction. The electrons' responses are plain r²SCAN's. The spectrum is of independent electrons on a finer mesh, with the empty bands raised by HSE06's shift. Tauc's line is fitted where α is 30,000 to 200,000 per cm, and no gap is given where it ends well below the cells' lowest transitions. The index is at 633 nm, from ε∞ in a finite field, with that spectrum's dispersion.", "check_against_measurements": {"summary": "Against measurements on dense films and bulk glasses of oxides and oxynitrides, this method's mean error, and its root-mean-square error in a change, were: density 1% low and 5% (45 cases); Young's modulus 18% low and 21% (29 cases); index 1% high and 3% (34 cases); dielectric constant κ 3% low and 37% (76 cases); Tauc gap 13% low and 23% (31 cases, and 1 with no value). Over amorphous materials of all sorts, they were 1% high and 2% for 50 bond lengths, and 1% high and 13% for 53 coordination numbers. No formation energy or thermal conductivity was compared.", "properties": {"density": {"bar": "met", "least_change_taken_as_resolved": "12%"}, "Young's modulus": {"bar": "missed, with an error in a change of 21% (23% among films), against a bar of 11% and 64% for predicting no change", "least_change_taken_as_resolved": "26%"}, "refractive index": {"bar": "missed, with an error in a change of 4.1% among films, against a bar of 3.5% and 19% for predicting no change", "least_change_taken_as_resolved": "7%"}, "dielectric constant κ": {"bar": "missed, with an error in a change of 37% (45% among films), against a bar of 15% and 90% for predicting no change", "least_change_taken_as_resolved": "45%"}, "Tauc gap": {"bar": "missed, with an error in a change of 23%, against a bar of 9% and 39% for predicting no change", "least_change_taken_as_resolved": "26%"}, "mean bond length": {"bar": "missed, with an error in a change of 2.7% among films, against a bar of 2% and 22% for predicting no change", "least_change_taken_as_resolved": "4%"}, "mean coordination number": {"bar": "missed, with an error in a change of 13% (15% among films), against a bar of 10% and 69% for predicting no change", "least_change_taken_as_resolved": "17%"}}}, "atoms_in_the_cell": {"Al": 15, "N": 7, "O": 56, "Si": 22}, "density_g_per_cm3": 2.588, "youngs_modulus_gpa": 107.004, "mean_coordination": 4.135, "mean_bond_length_angstrom": 1.711, "formation_energy_ev_per_atom": -2.768, "bulk_modulus_gpa": 71.142, "shear_modulus_gpa": 42.825, "failures": [], "structure_from_the_learned_potential": {"cubic_cell_side_angstrom": 10.911, "positions_angstrom": {"Al": [[7.461, 6.608, 1.355], [1.547, 3.224, 6.534], [9.58, 2.734, 0.635], [7.085, 6.951, 9.589], [7.605, 0.436, 4.43], [1.653, 9.805, 3.733], [7.352, 3.132, 2.25], [3.069, 1.359, 9.185], [0.697, 5.648, 0.336], [2.138, 1.743, 3.738], [2.248, 5.726, 5.639], [2.611, 0.183, 6.216], [8.85, 5.685, 7.666], [3.016, 9.565, 1.161], [4.752, 0.739, 3.055]], "N": [[6.174, 2.043, 3.253], [7.719, 5.006, 2.096], [10.236, 5.478, 3.552], [0.687, 2.691, 7.998], [4.329, 6.803, 2.132], [4.414, 8.81, 0.222], [2.948, 6.078, 4.031]], "O": [[3.398, 2.175, 2.543], [4.098, 0.084, 9.664], [6.279, 8.852, 6.372], [7.601, 1.606, 5.769], [0.064, 0.435, 9.582], [10.248, 4.594, 0.974], [9.418, 5.918, 6.034], [7.984, 3.817, 7.277], [2.976, 0.168, 3.861], [3.762, 2.37, 7.963], [7.469, 5.217, 9.162], [8.298, 9.822, 7.822], [0.222, 10.363, 3.011], [2.121, 1.863, 5.546], [4.334, 10.889, 1.473], [10.38, 1.073, 1.09], [7.724, 2.435, 0.625], [4.92, 4.411, 3.415], [10.325, 0.414, 7.009], [3.211, 4.398, 1.428], [4.394, 8.401, 4.593], [4.765, 2.864, 5.565], [5.452, 4.393, 7.665], [5.16, 2.687, 0.56], [1.962, 0.433, 7.902], [9.922, 9.519, 0.183], [0.111, 7.138, 10.519], [8.796, 0.724, 3.174], [1.214, 4.503, 10.057], [6.553, 2.575, 9.213], [1.561, 10.258, 0.572], [10.255, 5.086, 8.406], [2.978, 4.417, 6.651], [2.642, 8.737, 2.722], [9.798, 7.567, 1.98], [0.495, 1.958, 3.329], [4.195, 10.458, 6.303], [6.316, 8.494, 9.085], [0.508, 7.912, 4.151], [8.596, 10.128, 5.247], [8.41, 7.266, 10.828], [6.618, 8.059, 1.864], [5.858, 10.574, 4.251], [9.879, 2.914, 9.888], [6.385, 0.339, 10.785], [9.186, 3.04, 2.459], [1.636, 7.143, 6.41], [7.938, 7.208, 7.875], [1.211, 6.409, 1.876], [2.723, 2.188, 10.73], [6.02, 6.474, 0.06], [0.853, 4.56, 5.55], [9.553, 3.39, 5.257], [7.037, 4.01, 4.867], [10.352, 8.724, 6.605], [1.59, 9.696, 5.522]], "Si": [[5.188, 9.57, 5.42], [10.188, 4.882, 5.127], [9.364, 10.05, 6.617], [9.349, 4.684, 2.35], [8.053, 3.109, 5.781], [6.811, 3.954, 8.432], [3.609, 7.559, 3.465], [4.303, 3.486, 6.995], [0.403, 1.023, 8.129], [3.785, 5.296, 2.688], [0.09, 10.716, 0.138], [9.863, 7.916, 0.346], [6.414, 1.96, 10.701], [7.156, 8.679, 7.727], [5.293, 7.624, 1.011], [0.052, 3.846, 9.128], [4.988, 10.4, 10.833], [10.337, 0.84, 2.817], [5.681, 3.301, 4.292], [3.569, 2.843, 1.005], [0.072, 6.878, 2.91], [0.723, 8.278, 5.784]]}}, "structure_relaxed_by_dft": {"cubic_cell_side_angstrom": 10.897, "positions_angstrom": {"Al": [[7.453, 6.623, 1.373], [1.548, 3.225, 6.521], [9.559, 2.733, 0.632], [7.082, 6.946, 9.589], [7.587, 0.421, 4.41], [1.649, 9.779, 3.739], [7.335, 3.136, 2.239], [3.052, 1.348, 9.17], [0.7, 5.65, 0.329], [2.133, 1.74, 3.732], [2.261, 5.725, 5.654], [2.608, 0.187, 6.211], [8.836, 5.688, 7.655], [3.008, 9.554, 1.162], [4.734, 0.739, 3.043]], "N": [[6.161, 2.034, 3.237], [7.709, 5.01, 2.097], [10.245, 5.465, 3.547], [0.686, 2.693, 7.988], [4.324, 6.786, 2.136], [4.394, 8.793, 0.215], [2.94, 6.062, 4.03]], "O": [[3.385, 2.163, 2.529], [4.094, 0.087, 9.642], [6.262, 8.836, 6.374], [7.6, 1.587, 5.756], [0.049, 0.435, 9.554], [10.247, 4.593, 0.974], [9.397, 5.919, 6.022], [7.989, 3.805, 7.262], [2.973, 0.165, 3.859], [3.764, 2.356, 7.962], [7.474, 5.214, 9.145], [8.283, 9.831, 7.814], [0.228, 10.359, 3.014], [2.115, 1.857, 5.539], [4.323, 10.873, 1.464], [10.373, 1.081, 1.086], [7.71, 2.422, 0.623], [4.896, 4.385, 3.419], [10.313, 0.419, 6.971], [3.209, 4.389, 1.416], [4.37, 8.383, 4.614], [4.778, 2.836, 5.57], [5.46, 4.38, 7.659], [5.145, 2.67, 0.541], [1.957, 0.431, 7.889], [9.894, 9.521, 0.192], [0.116, 7.147, 10.507], [8.777, 0.713, 3.159], [1.221, 4.502, 10.043], [6.567, 2.555, 9.192], [1.556, 10.245, 0.564], [10.243, 5.094, 8.395], [2.991, 4.402, 6.641], [2.652, 8.729, 2.723], [9.783, 7.555, 1.986], [0.493, 1.97, 3.321], [4.195, 10.462, 6.301], [6.317, 8.498, 9.096], [0.528, 7.912, 4.155], [8.57, 10.09, 5.224], [8.4, 7.262, 10.821], [6.594, 8.072, 1.861], [5.846, 10.554, 4.239], [9.853, 2.922, 9.872], [6.384, 0.314, 10.76], [9.167, 3.038, 2.452], [1.65, 7.141, 6.424], [7.928, 7.212, 7.871], [1.218, 6.416, 1.868], [2.692, 2.171, 10.711], [6.02, 6.466, 0.069], [0.858, 4.575, 5.566], [9.556, 3.383, 5.249], [7.034, 3.996, 4.856], [10.334, 8.713, 6.609], [1.594, 9.69, 5.529]], "Si": [[5.177, 9.561, 5.417], [10.182, 4.882, 5.126], [9.345, 10.04, 6.597], [9.34, 4.685, 2.347], [8.054, 3.094, 5.766], [6.824, 3.941, 8.422], [3.606, 7.54, 3.471], [4.309, 3.468, 6.993], [0.395, 1.028, 8.105], [3.774, 5.282, 2.686], [0.085, 10.713, 0.129], [9.847, 7.917, 0.352], [6.407, 1.939, 10.679], [7.144, 8.68, 7.728], [5.27, 7.615, 1.007], [0.051, 3.849, 9.115], [4.978, 10.372, 10.807], [10.32, 0.848, 2.812], [5.676, 3.281, 4.287], [3.552, 2.831, 0.992], [0.083, 6.873, 2.914], [0.73, 8.273, 5.8]]}}, "run_times": ["melt and quench on the learned potential PET-MAD-S 1.6 (with VASP's single points, to correct its pressure), 6 runs (100 to 105 atoms): 2,921 to 9,034 s each on 4 vCPUs (AMD EPYC, Intel Xeon).", "r²SCAN+rVV10 relaxation in VASP, 6 runs (100 to 105 atoms): 191 to 633 s each on 16 vCPUs (AMD EPYC, Intel Xeon).", "r²SCAN response to a field in VASP, 4 runs (100 to 105 atoms): 452 to 1,020 s each on 16 vCPUs (AMD EPYC, Intel Xeon).", "r²SCAN+rVV10 force constants in VASP, 4 runs (100 to 105 atoms): 398 to 772 s each on 16 vCPUs (AMD EPYC, Intel Xeon).", "r²SCAN+rVV10 elastic constants in VASP, 6 runs (100 to 105 atoms): 621 to 1,071 s each on 16 vCPUs (AMD EPYC, Intel Xeon).", "HSE06 levels in VASP, 4 runs (100 to 105 atoms): 86 to 143 s each on 16 vCPUs (AMD EPYC, Intel Xeon).", "r²SCAN optical spectrum in VASP, 4 runs (100 to 105 atoms): 344 to 538 s each on 16 vCPUs (AMD EPYC, Intel Xeon)."]}